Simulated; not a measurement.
{"formula": "Y5Ir4Zn", "space_group": "P4/mmm", "property": "a calculation that gave no result", "of": {"calculation": "the spins' linear response", "settings": {"transition": "Néel", "functional": "r2SCAN"}}, "method": {"name": "the spins' linear response, for the crystal as relaxed in r²SCAN", "program": "dft"}, "caution": "The crystal's structure or ground state is in some doubt; see the notes after the results.", "structure": {"cell": {"a": 3.437, "c": 17.317}, "sites": [["Y", "1a", 0, 0, 0], ["Y", "2g", 0, 0, 0.1959], ["Y", "2g", 0, 0, 0.3913], ["Ir", "2h", 0.5, 0.5, 0.0987], ["Ir", "2h", 0.5, 0.5, 0.2968], ["Zn", "1d", 0.5, 0.5, 0.5]], "relaxed_in": "r²SCAN", "starting_structure": "a calculated one from the Alexandria database"}, "ground_state": {"method": "r²SCAN", "program": "dft", "energy_above_hull_meV_per_atom": 54, "magnetic_order": "antiferromagnetic", "kind_of_order_is_decided_in_this_method": false}, "notes_on_the_results": {"notes": ["The calculation in r²SCAN gave no ordering temperature. On the response's finer mesh some of its spins lose over half of their moment, which makes it another magnetic state, so there are no values.", "The remaining notes are on the crystal's structure and ground state.", "The magnetic order is undecided, since the lowest states are too close to rank with confidence. DFT often gives a metal weak moments that the real one lacks, so this one's may not be real."]}, "run_times": {"this_calculation": ["r²SCAN single point (10 atoms, 64 k-points, spin-polarised, light settings): 18 s on 4 vCPUs (Intel Xeon).", "r²SCAN single point with exchange couplings (10 atoms, 400 k-points, spin-polarised): 7.6 min on 16 vCPUs (AMD EPYC).", "Together these used 2.1 vCPU-hours."]}}